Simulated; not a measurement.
{"formula": "Y3Au3Sb4", "space_group": "I-43d", "property": "effective masses", "method": {"name": "r²SCAN without spin–orbit coupling or phonons, as the bare bands' conductivity masses, averaged over each edge's carriers at 300 K", "program": "The DFT code and BoltzTraP2 26.3.1", "known_error": "In our tests against HSE06 with spin–orbit coupling, r²SCAN's mean masses were 8% off for the electrons of 12 semiconductors and 13% off for the holes of nine, which were mostly too light."}, "notes": ["The distance to the next band is the least at one k-point, among the states within 0.1 eV of the edge.", "Spin–orbit coupling on its heavy atoms can change the masses markedly.", "Coordinates of k are in the reciprocal axes of the conventional cell."], "caution": "The crystal's structure or ground state is in some doubt; see the notes after the results.", "structure": {"cell": {"a": 9.908}, "sites": [["Y", "12a", 0.375, 0, 0.25], ["Au", "12b", 0.875, 0, 0.25], ["Sb", "16c", 0.0867, 0.0867, 0.0867]], "relaxed_in": "r²SCAN", "starting_structure": "a measured one from the Crystallography Open Database"}, "values": {"electron_mass_mₑ": 0.31, "electron_density_of_states_mass_mₑ": 0.5, "effective_density_of_conduction_states_at_300_K_per_cm3": 8.8e+18, "conduction_bottom_at": "Γ", "distance_to_the_next_conduction_band_eV": 0.0, "hole_mass_mₑ": 1.1, "hole_density_of_states_mass_mₑ": 5.0, "effective_density_of_valence_states_at_300_K_per_cm3": 2.8e+20, "valence_top_at": "near k = (0.24, 0.24, 0)", "distance_to_the_next_valence_band_eV": 0.0}, "ground_state": {"method": "r²SCAN", "program": "dft", "energy_above_hull_meV_per_atom": 0, "magnetic_order": "none"}, "notes_on_the_results": {"notes": ["Two bands meet at the conduction bottom.", "The remaining notes are on the crystal's structure and ground state.", "Without spin–orbit coupling, a narrow gap in r²SCAN of a compound of Sb, Te, Hg or Tl can be too wide as well as too narrow."]}, "run_times": {"this_property": ["r²SCAN single point with band energies, 2 runs (20 atoms, 4×4×4 k-mesh): 21 s (bands at 1 k-point) and 37 s (bands at 10 k-points) on 4 vCPUs (AMD EPYC).", "r²SCAN single point with band energies, 6 runs (20 atoms, 4×4×4 k-mesh): from 26 s (bands at 61 k-points) to 1.8 min (bands at 320 k-points) on 16 vCPUs, summing to 6.8 min.", "BoltzTraP2, band interpolation and Boltzmann transport (20 atoms, 6 bands, 480 irreducible k-points): 9 s on 4 vCPUs (AMD EPYC).", "Together these used 1.9 vCPU-hours."]}}